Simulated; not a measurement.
{"material": "V₃Ge on AlN(10-10)", "family": "contacts to nitride semiconductors", "design": {"semiconductor": "AlN", "face": "(10-10)", "contact": "V3Ge"}, "name": "V₃Ge on AlN(10-10)", "semiconductor": "AlN", "semiconductor_face": "(10-10)", "contact": "V3Ge", "contact_structure": "relaxed from COD 1538974", "contact_space_group": "Pm-3n", "spin": "none, so any magnetic order is left out", "terminating_element": null, "segregated_element": null, "method": "Periodic cells of alternating semiconductor and contact, each with two interfaces and its own orientation of the contact, which takes the strain. The learned potential PET-MAD chose each cell's endings and arrangement. Our DFT code then relaxed all but the semiconductor's middle in r²SCAN (PAW, 480 eV). A barrier joins r²SCAN's Fermi level to the bulk's HSE06 band edges through the electrostatic potential in that middle, with spin–orbit coupling in the valence edge. It and the interface energy are means of the cell's two interfaces. The interface energy is against the bulk semiconductor and the strained contact, whose strain energy is the learned potential's, at the chemical potentials given, which are in the middle of any range that is left free, and against the pure element for any added atoms. That with no reservoir has each cell at the potentials that favour it least, of those that the two crystals allow. A relaxation has settled once its forces are under 0.12 eV/Å and the next step promises under 0.03 eV, or once they are under 0.35 eV/Å and two steps have gained under 0.03 eV.", "check_against_measurements": {"summary": "This method failed its comparison with measurements on such contacts. Against published electron barriers of 13 contacts on GaN and AlN, it was 1.16 eV off (root mean square), though studies of n-type and p-type layers differ by more than that among themselves. Within one study, the difference between two contacts was 1.00 eV off, which is worse than the 0.42 eV of predicting none. AlGaN₂, BN, most compounds and interface energies are unchecked. That comparison came before the search was made to favour stoichiometric faces, and a rerun of most of its cases was still worse than predicting none. The calculated gaps of GaN and AlN are 3.15 and 5.61 eV, against a measured 3.43 (Liu et al., MRS Proceedings) and 6.02 (Physical Review B 82, 075208, 2010). So these values are this method's, and aren't known to be a real contact's.", "properties": {}}, "notes": ["with one cell, the barrier is that of the arrangement found, and another search could give a different one", "every interface is clean and at 0 K; the search lets the outer 3 to 4 Å of each crystal mix, which for a reactive metal can take up most or all of the contact, as that may be only 11 Å thick", "the search is short and can miss the lowest arrangement, and the barriers have no image lowering or band bending", "the k-mesh is shifted to leave out the zone's centre, so states at a band's very edge aren't sampled; a negative barrier means that the Fermi level lies in the band, and its size is rough", "VASP supplied the band edges' small steps from the k-mesh to the true extrema, and the spin–orbit shift", "in choosing the cells, any more or less N than a stoichiometric face has was priced at whichever end of the semiconductor's range of chemical potentials favours it least"], "electron_barrier_eV": 2.24, "hole_barrier_eV": 3.37, "hse06_band_gap_eV": 5.61, "interface_energy_J_per_m2": 1.84, "interface_energy_with_no_reservoir_J_per_m2": 1.93, "values_are": "means over the cells", "cells_without_a_result": 0, "barrier_standard_error_eV": 0.27, "barrier_standard_error_is": "from the 0.27 eV by which such a contact's cells usually scatter", "chemical_potentials_against_the_elements_eV": {"Al": -1.63, "N": -1.63, "V": -0.26, "Ge": -0.77}, "cells": [{"contact_face": "(100)", "contact_strains_percent": [5.0, -1.6], "area_angstrom2": 46.3, "formula": "Al54Ge14N54V40", "electron_barrier_eV": 2.24, "hole_barrier_eV": 3.37, "interface_energy_J_per_m2": 1.84, "k_mesh": [6, 4, 1], "largest_force_eV_per_angstrom": 0.066, "relaxation_settled": true, "thickest_mixed_layer_angstrom": 0.0, "contact_atoms": 54, "contact_atoms_over_3.6_angstrom_from_the_semiconductors": 38, "structure_from_the_learned_potential": {"lattice_angstrom": [[0.0, 4.974, 0.0], [-9.318, 0.0, 0.0], [3.1, -2.481, 40.461]], "species": ["V", "V", "V", "V", "Ge", "Ge", "V", "V", "Ge", "Ge", "V", "V", "V", "V", "N", "Al", "N", "Al", "N", "Al", "Al", "Al", "N", "N", "Al", "N", "N", "N", "N", "Al", "Al", "Al", "N", "N", "N", "Al", "Al", "Al", "Al", "N", "Al", "N", "Al", "N", "Al", "N", "Al", "N", "Al", "N", "Al", "N", "Al", "N", "Al", "N", "Al", "N", "Al", "N", "Al", "N", "Al", "N", "Al", "N", "Al", "N", "Al", "N", "Al", "N", "Al", "N", "Al", "N", "Al", "N", "Al", "N", "Al", "N", "Al", "N", "Al", "N", "Al", "N", "Al", "N", "Al", "N", "Al", "N", "Al", "N", "Al", "N", "Al", "Al", "Al", "N", "N", "N", "Al", "Al", "Al", "N", "N", "N", "N", "Al", "N", "N", "Al", "Al", "Al", "N", "Al", "N", "Al", "N", "V", "V", "V", "V", "Ge", "Ge", "V", "V", "Ge", "Ge", "V", "V", "V", "V", "V", "V", "Ge", "Ge", "V", "V", "V", "V", "V", "V", "V", "V", "V", "V", "Ge", "Ge", "V", "V", "Ge", "Ge", "V", "V", "V", "V", "V", "V"], "cartesian_positions_angstrom": [[-5.98, 1.807, -15.603], [-1.312, 4.24, -15.59], [-1.312, 1.766, -15.588], [-5.979, 4.241, -15.581], [-3.649, 3.012, -15.531], [-8.314, 3.012, -15.518], [-3.624, 0.516, -14.283], [-8.323, 0.52, -14.254], [-5.952, 0.6, -13.434], [-1.335, 0.522, -13.347], [-7.041, 3.068, -13.245], [-2.485, 3.002, -13.238], [-4.835, 3.073, -13.157], [-0.151, 2.983, -13.127], [-3.14, 3.103, -11.317], [-3.112, 0.054, -11.293], [-6.204, 3.099, -11.277], [-9.313, 5.006, -11.177], [-9.306, 3.106, -11.181], [-6.214, 4.98, -11.098], [-1.576, 2.497, -10.336], [-4.656, 2.494, -10.323], [-1.574, 0.604, -10.308], [-4.632, 0.608, -10.306], [-7.749, 2.493, -10.312], [-7.774, 0.609, -10.29], [-1.565, 3.083, -8.553], [-4.659, 3.085, -8.553], [-7.757, 3.085, -8.539], [-1.564, 4.981, -8.502], [-4.644, 4.982, -8.492], [-7.771, 4.98, -8.477], [-6.207, 0.598, -7.628], [-0.009, 0.6, -7.625], [-3.105, 0.602, -7.616], [-0.006, 2.498, -7.627], [-3.107, 2.497, -7.62], [-6.208, 2.497, -7.618], [-6.21, 0.013, -5.816], [-6.211, 3.088, -5.841], [-3.105, 0.013, -5.814], [-3.107, 3.089, -5.841], [-0.002, 0.014, -5.816], [-0.001, 3.088, -5.845], [-7.765, 2.501, -4.931], [-7.765, 0.602, -4.931], [-4.659, 2.501, -4.931], [-4.659, 0.602, -4.931], [-1.553, 2.501, -4.931], [-1.553, 0.602, -4.931], [-4.659, 0.014, -3.138], [-4.659, 3.089, -3.138], [-1.553, 0.014, -3.138], [-1.553, 3.089, -3.138], [-7.765, 0.014, -3.138], [-7.765, 3.089, -3.138], [-6.212, 2.501, -2.242], [-6.212, 0.602, -2.242], [-3.106, 2.501, -2.242], [-3.106, 0.602, -2.242], [0.0, 2.501, -2.242], [0.0, 0.602, -2.242], [-3.106, 0.014, -0.448], [-3.106, 3.089, -0.448], [0.0, 0.014, -0.448], [0.0, 3.089, -0.448], [-6.212, 0.014, -0.448], [-6.212, 3.089, -0.448], [-4.659, 2.501, 0.448], [-4.659, 0.602, 0.448], [-1.553, 2.501, 0.448], [-1.553, 0.602, 0.448], [-7.765, 2.501, 0.448], [-7.765, 0.602, 0.448], [-1.553, 0.014, 2.242], [-1.553, 3.089, 2.242], [-7.765, 0.014, 2.242], [-7.765, 3.089, 2.242], [-4.659, 0.014, 2.242], [-4.659, 3.089, 2.242], [-3.106, 2.501, 3.138], [-3.106, 0.602, 3.138], [0.0, 2.501, 3.138], [0.0, 0.602, 3.138], [-6.212, 2.501, 3.138], [-6.212, 0.602, 3.138], [0.0, 0.014, 4.931], [0.0, 3.089, 4.931], [-6.212, 0.014, 4.931], [-6.212, 3.089, 4.931], [-3.106, 0.014, 4.931], [-3.106, 3.089, 4.931], [-1.555, 2.501, 5.816], [-1.554, 0.602, 5.846], [-7.763, 2.5, 5.816], [-7.764, 0.602, 5.841], [-4.658, 2.5, 5.813], [-4.66, 0.602, 5.842], [-7.759, 4.984, 7.618], [-4.658, 4.984, 7.62], [-1.557, 4.986, 7.628], [-4.655, 3.089, 7.616], [-1.56, 3.087, 7.624], [-7.757, 3.085, 7.627], [-0.005, 2.494, 8.476], [-6.194, 2.496, 8.491], [-3.114, 2.495, 8.502], [-9.308, 0.6, 8.538], [-3.116, 0.598, 8.553], [-6.21, 0.6, 8.552], [-0.006, 3.098, 10.289], [-9.298, 4.982, 10.312], [-6.182, 3.096, 10.305], [-3.122, 3.093, 10.309], [-6.206, 4.982, 10.322], [-3.126, 4.987, 10.336], [-7.765, 2.493, 11.095], [-1.537, 0.622, 11.181], [-1.544, 2.522, 11.179], [-7.755, 0.612, 11.277], [-4.661, 2.539, 11.289], [-4.692, 0.615, 11.316], [-1.704, 0.503, 13.127], [-6.391, 0.593, 13.156], [-4.04, 0.521, 13.239], [-8.6, 0.588, 13.246], [-2.89, 3.014, 13.347], [-7.509, 3.094, 13.431], [-0.561, 3.016, 14.248], [-5.18, 3.009, 14.28], [-0.554, 0.532, 15.518], [-5.208, 0.53, 15.531], [-7.537, 1.759, 15.575], [-2.87, 4.261, 15.583], [-2.871, 1.76, 15.587], [-7.539, 4.3, 15.6], [-5.192, 3.019, 16.631], [-0.538, 3.02, 16.614], [-2.863, 3.015, 17.897], [-7.526, 3.014, 17.894], [-3.996, 0.528, 17.881], [-8.662, 0.53, 17.876], [-6.386, 0.53, 17.886], [-1.731, 0.528, 17.875], [-5.194, 3.017, 19.096], [-0.536, 3.018, 19.093], [-2.868, 4.255, 20.229], [-7.527, 4.254, 20.227], [-2.867, 1.777, 20.229], [-7.526, 1.777, 20.227], [-5.198, 0.529, 20.233], [-0.539, 0.529, 20.227], [-5.195, 3.017, 21.369], [-0.536, 3.017, 21.366], [-2.868, 3.014, 22.562], [-7.522, 3.014, 22.56], [-4.004, 0.529, 22.582], [-8.655, 0.528, 22.577], [-6.391, 0.527, 22.585], [-1.728, 0.529, 22.574], [-5.196, 3.02, 23.848], [-0.532, 3.02, 23.831]]}, "structure_relaxed_in_r2scan": {"lattice_angstrom": [[0.0, 4.974, 0.0], [-9.318, 0.0, 0.0], [3.145, -2.473, 40.439]], "species": ["V", "V", "V", "V", "Ge", "Ge", "V", "V", "Ge", "Ge", "V", "V", "V", "V", "N", "Al", "N", "Al", "N", "Al", "Al", "Al", "N", "N", "Al", "N", "N", "N", "N", "Al", "Al", "Al", "N", "N", "N", "Al", "Al", "Al", "Al", "N", "Al", "N", "Al", "N", "Al", "N", "Al", "N", "Al", "N", "Al", "N", "Al", "N", "Al", "N", "Al", "N", "Al", "N", "Al", "N", "Al", "N", "Al", "N", "Al", "N", "Al", "N", "Al", "N", "Al", "N", "Al", "N", "Al", "N", "Al", "N", "Al", "N", "Al", "N", "Al", "N", "Al", "N", "Al", "N", "Al", "N", "Al", "N", "Al", "N", "Al", "N", "Al", "Al", "Al", "N", "N", "N", "Al", "Al", "Al", "N", "N", "N", "N", "Al", "N", "N", "Al", "Al", "Al", "N", "Al", "N", "Al", "N", "V", "V", "V", "V", "Ge", "Ge", "V", "V", "Ge", "Ge", "V", "V", "V", "V", "V", "V", "Ge", "Ge", "V", "V", "V", "V", "V", "V", "V", "V", "V", "V", "Ge", "Ge", "V", "V", "Ge", "Ge", "V", "V", "V", "V", "V", "V"], "cartesian_positions_angstrom": [[-6.042, 1.77, -15.618], [-1.379, 4.252, -15.564], [-1.38, 1.744, -15.589], [-6.042, 4.236, -15.537], [-3.7, 2.996, -15.54], [-8.381, 2.995, -15.524], [-3.69, 0.499, -14.238], [-8.387, 0.494, -14.225], [-6.025, 0.639, -13.43], [-1.389, 0.55, -13.378], [-7.132, 3.083, -13.237], [-2.576, 2.997, -13.195], [-4.931, 3.096, -13.238], [-0.222, 2.997, -13.155], [-3.118, 3.12, -11.246], [-3.116, 0.06, -11.296], [-6.21, 3.115, -11.258], [-9.313, 5.016, -11.213], [-9.309, 3.12, -11.179], [-6.216, 4.988, -11.112], [-1.564, 2.506, -10.337], [-4.656, 2.503, -10.335], [-1.566, 0.618, -10.3], [-4.641, 0.619, -10.295], [-7.757, 2.501, -10.328], [-7.777, 0.62, -10.282], [-1.558, 3.089, -8.529], [-4.659, 3.091, -8.536], [-7.759, 3.09, -8.526], [-1.559, 4.987, -8.522], [-4.643, 4.989, -8.508], [-7.774, 4.986, -8.497], [-6.208, 0.602, -7.623], [-0.006, 0.603, -7.616], [-3.103, 0.605, -7.612], [-0.004, 2.502, -7.632], [-3.105, 2.502, -7.628], [-6.208, 2.502, -7.627], [-6.21, 0.015, -5.828], [-6.211, 3.089, -5.831], [-3.105, 0.014, -5.825], [-3.107, 3.089, -5.831], [-0.002, 0.014, -5.826], [0.0, 3.089, -5.832], [-7.765, 2.501, -4.931], [-7.765, 0.602, -4.931], [-4.659, 2.501, -4.931], [-4.659, 0.602, -4.931], [-1.553, 2.501, -4.931], [-1.553, 0.602, -4.931], [-4.659, 0.014, -3.138], [-4.659, 3.089, -3.138], [-1.553, 0.014, -3.138], [-1.553, 3.089, -3.138], [-7.765, 0.014, -3.138], [-7.765, 3.089, -3.138], [-6.212, 2.501, -2.242], [-6.212, 0.602, -2.242], [-3.106, 2.501, -2.242], [-3.106, 0.602, -2.242], [0.0, 2.501, -2.242], [0.0, 0.602, -2.242], [-3.106, 0.014, -0.448], [-3.106, 3.089, -0.448], [0.0, 0.014, -0.448], [0.0, 3.089, -0.448], [-6.212, 0.014, -0.448], [-6.212, 3.089, -0.448], [-4.659, 2.501, 0.448], [-4.659, 0.602, 0.448], [-1.553, 2.501, 0.448], [-1.553, 0.602, 0.448], [-7.765, 2.501, 0.448], [-7.765, 0.602, 0.448], [-1.553, 0.014, 2.242], [-1.553, 3.089, 2.242], [-7.765, 0.014, 2.242], [-7.765, 3.089, 2.242], [-4.659, 0.014, 2.242], [-4.659, 3.089, 2.242], [-3.106, 2.501, 3.138], [-3.106, 0.602, 3.138], [0.0, 2.501, 3.138], [0.0, 0.602, 3.138], [-6.212, 2.501, 3.138], [-6.212, 0.602, 3.138], [0.0, 0.014, 4.931], [0.0, 3.089, 4.931], [-6.212, 0.014, 4.931], [-6.212, 3.089, 4.931], [-3.106, 0.014, 4.931], [-3.106, 3.089, 4.931], [-1.555, 2.501, 5.826], [-1.552, 0.602, 5.833], [-7.763, 2.501, 5.828], [-7.763, 0.602, 5.832], [-4.658, 2.501, 5.825], [-4.66, 0.602, 5.831], [-7.759, 4.989, 7.628], [-4.656, 4.989, 7.628], [-1.554, 4.989, 7.632], [-4.654, 3.092, 7.612], [-1.558, 3.09, 7.617], [-7.758, 3.089, 7.623], [-0.006, 2.5, 8.497], [-6.194, 2.503, 8.51], [-3.11, 2.502, 8.522], [-9.309, 0.605, 8.527], [-3.109, 0.604, 8.53], [-6.209, 0.606, 8.536], [-0.007, 3.108, 10.282], [-9.304, 4.989, 10.328], [-6.188, 3.107, 10.297], [-3.116, 3.106, 10.301], [-6.203, 4.991, 10.335], [-3.113, 4.994, 10.338], [-7.764, 2.502, 11.113], [-1.539, 0.635, 11.177], [-1.544, 2.53, 11.21], [-7.756, 0.629, 11.257], [-4.664, 2.548, 11.3], [-4.666, 0.634, 11.251], [-1.748, 0.513, 13.153], [-6.454, 0.611, 13.235], [-4.103, 0.514, 13.199], [-8.659, 0.599, 13.239], [-2.917, 3.039, 13.379], [-7.551, 3.127, 13.43], [-0.596, 2.988, 14.224], [-5.216, 2.992, 14.239], [-0.589, 0.517, 15.524], [-5.226, 0.517, 15.541], [-7.568, 1.758, 15.54], [-2.905, 4.238, 15.587], [-2.904, 1.773, 15.566], [-7.569, 4.264, 15.616], [-5.231, 3.004, 16.652], [-0.572, 3.003, 16.64], [-2.9, 2.994, 17.892], [-7.56, 2.986, 17.895], [-4.019, 0.508, 17.868], [-8.679, 0.505, 17.866], [-6.444, 0.507, 17.874], [-1.779, 0.508, 17.862], [-5.226, 3.005, 19.084], [-0.573, 3.006, 19.079], [-2.898, 4.238, 20.216], [-7.557, 4.238, 20.223], [-2.898, 1.767, 20.217], [-7.557, 1.767, 20.224], [-5.228, 0.515, 20.223], [-0.569, 0.515, 20.217], [-5.227, 3.007, 21.361], [-0.562, 3.006, 21.356], [-2.894, 2.988, 22.545], [-7.553, 2.997, 22.548], [-4.014, 0.508, 22.572], [-8.672, 0.511, 22.57], [-6.432, 0.511, 22.58], [-1.779, 0.51, 22.568], [-5.223, 3.008, 23.8], [-0.565, 3.009, 23.789]]}}], "notes_on_the_results": {"notes": ["the search could add or remove atoms at the chemical potentials given, as if from a reservoir, and the interface energy includes what that gained; had the two crystals been their only source, with pure elements left over, the same cells would give 1.93 J/m², or less if those elements reacted in turn"]}, "run_times": ["structure search with the learned potential PET-MAD (162 atoms): 858 s on 16 vCPUs (AMD EPYC).", "r²SCAN relaxation in our DFT code (162 atoms): 456 s on 16 vCPUs (Intel Xeon).", "r²SCAN single point in our DFT code (162 atoms): 2,387 s on 16 vCPUs (Intel Xeon)."]}